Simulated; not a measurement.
{"formula": "RaHCl", "space_group": "P4/nmm", "property": "relaxed structure and formation energy", "method": {"name": "r²SCAN+rVV10", "program": "dft", "known_error": "On compounds with a large volume per atom in our tests, it missed measured formation enthalpies by 0.06 eV per atom and volumes by 1.7% on average."}, "notes": ["A learned potential took the relaxation's first steps, and DFT finished it. No distortion of lower symmetry was looked for, except any that an order of spins or orbitals brings, so the crystal may be unstable against one.", "The values with spin–orbit coupling rest on a further run, with no atom moved. All the others leave it out.", "The hull is built from a list of measured and predicted phases of these elements, in the same method. Most of those were relaxed by a learned potential and then loosely by DFT, which in a few left the potential's cell as it was.", "The formation energy leaves out zero-point energy, which matters with so much hydrogen.", "The formation energy is relative to bcc Ra, H₂ molecules and Cl₂ molecules.", "Our list of phases has no other structure of this formula, so none was compared.", "Nearly all the compounds of Ra from which the hull is built are copies of like elements' compounds, so a missing competing phase is likelier than usual.", "Radium has no stable isotope, so this crystal is radioactive.", "The gap in r²SCAN+rVV10 is typically 20 to 30% too narrow, by our tests."], "values": {"formation_energy_eV_per_atom": -1.83, "energy_above_hull_meV_per_atom": 0, "cohesive_energy_eV_per_atom": 3.6, "band_gap_eV": 3.86, "gap_is_direct": false, "least_direct_gap_eV": 3.91, "density_g_per_cm3": 5.81, "volume_Å3_per_atom": 25.01, "magnetic_order": "none", "formation_energy_with_spin_orbit_eV_per_atom": -1.828, "band_gap_with_spin_orbit_eV": 3.84, "least_direct_gap_with_spin_orbit_eV": 3.9, "dimensions_of_bonding": 3, "is_polar": false, "nearest_neighbours_Å": {"Ra–H": 2.73, "Ra–Cl": 3.28}, "neighbours": {"Ra": "4 H at 2.73 Å and 5 Cl (1 at 3.28 and 4 at 3.35 Å) [1 more Cl at 4.05 Å]", "H": "4 Ra at 2.73 Å", "Cl": "5 Ra (1 at 3.28 and 4 at 3.35 Å)"}, "lowest_mixture_of_other_formulas": [{"formula": "Ra2H3Cl", "space_group": "P-3m1", "share_of_atoms": 0.667, "formation_energy_eV_per_atom": -1.194, "structure_is_by_analogy": true}, {"formula": "RaCl2", "space_group": "Pnma", "share_of_atoms": 0.333, "formation_energy_eV_per_atom": -2.971, "structure_is_by_analogy": true}], "energy_above_that_mixture_meV_per_atom": -44}, "structure": {"origin_choice": 2, "cell": {"a": 4.526, "c": 7.327}, "sites": [["Ra", "2c", 0.25, 0.25, 0.2089], ["H", "2a", 0.75, 0.25, 0], ["Cl", "2c", 0.25, 0.25, 0.6563]], "relaxed_in": "r²SCAN+rVV10", "before_relaxation": {"source": "a guess, made by putting other elements into another crystal's structure, with its cell estimated from like compounds, by learned potentials and a fit to DFT's volumes", "space_group": "P4/nmm", "origin_choice": 2, "cell": {"a": 4.562, "c": 7.48}, "sites": [["Ra", "2c", 0.25, 0.25, 0.2121], ["H", "2a", 0.75, 0.25, 0], ["Cl", "2c", 0.25, 0.25, 0.6525]]}}, "notes_on_the_results": {"notes": ["Through its 4 H and 5 Cl, Ra shares faces with 4 Ra, edges with 8 Ra, and corners with 4 Ra.", "The relaxed crystal is itself among the listed phases, one built by analogy with a form of BaHCl.", "No moments survive from a start with parallel spins.", "The band gap is indirect, from a point near k = (0.28, 0, 0.5) to Z. The least direct gap lies at Z. Here k is in the reciprocal axes of the conventional cell."]}, "run_times": {"relaxation_and_ground_state": ["The learned potential PET-MAD, first guess at the structure, which DFT may not use (6 atoms): 13 s on 4 vCPUs (Intel Xeon).", "r²SCAN+rVV10 single point, 3 runs (6 atoms): from 11 s (36 k-points) to 21 s (75 k-points, spin-polarised) on 4 vCPUs, summing to 44 s.", "r²SCAN+rVV10 relaxation (6 atoms, 75 k-points, 7 steps): 37 s on 4 vCPUs (AMD EPYC).", "r²SCAN+rVV10 single point with band energies, 3 runs (6 atoms, 64 k-points): from 11 s (bands at 13 k-points) to 14 s (bands at 30 k-points) on 4 vCPUs, summing to 39 s.", "r²SCAN+rVV10+SOC single point with band energies (6 atoms, 36 k-points, bands at 13 k-points): 40 s on 4 vCPUs (Intel Xeon).", "Together these used 12 vCPU-minutes."]}}